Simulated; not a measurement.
{"series": "Loss of OEt from M(OEt)5 as a radical, in the gas", "what_changes": "the central atom, M", "about": "These values are gathered from the members' own records, and the series may have further members that aren't given here. A pair of members is compared in the methods that have both. The methods disagree on it if two put it in opposite orders, each by more than any stated margin, and it's otherwise too close to tell if one is within that margin. Signs are counted likewise. A percentage is null where the mean size is within the margin. Agreement between methods doesn't show that they're right.", "quantities": [{"quantity": "the reaction's enthalpy at 298 K, in kJ/mol", "methods_and_checks": ["Single points, in Gaussian bases, on PBE0-D3(BJ) structures, with shared vibrational and spin–orbit terms. CCSD(T) is in a triple-zeta basis, with MP2's correction to quadruple zeta. A member may never have been made. The check that follows covers only the members that are marked as within it. On 30 measured transition metals' bond enthalpies (nearly all to F, Cl or methyl, and none of them to Zr or Hf), ωB97M-V is off by a mean of 18 kJ/mol (4.8%), and passes the marks that were set beforehand."], "members": [{"member": "Nb(OEt)5", "ωB97M-V": 368.9, "PBE0-D3(BJ)": 356.8, "r²SCAN-D4": 371.7, "ωB97M(2)": 389.3}, {"member": "Ta(OEt)5", "ωB97M-V": 428.8, "PBE0-D3(BJ)": 412.7, "r²SCAN-D4": 415.9, "ωB97M(2)": 443.0}, {"member": "Mo(OEt)5", "ωB97M-V": 290.6, "PBE0-D3(BJ)": 288.1, "r²SCAN-D4": 311.5, "ωB97M(2)": 320.8}, {"member": "W(OEt)5", "ωB97M-V": 313.3, "PBE0-D3(BJ)": 311.2, "r²SCAN-D4": 313.3, "ωB97M(2)": 319.2}], "agreement": {"margin": 4.0, "all methods": {"on_each_member's_sign": {"agree": 4, "disagree": 0}, "on_each_pair's_order": {"agree": 5, "disagree": 0, "too_close_to_tell": 1}}, "PBE0-D3(BJ) against ωB97M-V": {"on_each_member's_sign": {"agree": 4, "disagree": 0}, "on_each_pair's_order": {"agree": 6, "disagree": 0}, "mean_difference": -8.2, "mean_absolute_difference_as_percent_of_the_mean_size": 2.3, "mean_absolute_difference_in_changes_between_members_as_percent_of_their_mean_size": 11.0}, "r²SCAN-D4 against ωB97M-V": {"on_each_member's_sign": {"agree": 4, "disagree": 0}, "on_each_pair's_order": {"agree": 5, "disagree": 0, "too_close_to_tell": 1}, "mean_difference": 2.7, "mean_absolute_difference_as_percent_of_the_mean_size": 2.6, "mean_absolute_difference_in_changes_between_members_as_percent_of_their_mean_size": 22.2}, "ωB97M(2) against ωB97M-V": {"on_each_member's_sign": {"agree": 4, "disagree": 0}, "on_each_pair's_order": {"agree": 5, "disagree": 0, "too_close_to_tell": 1}, "mean_difference": 17.7, "mean_absolute_difference_as_percent_of_the_mean_size": 5.0, "mean_absolute_difference_in_changes_between_members_as_percent_of_their_mean_size": 16.8}}}, {"quantity": "the length of the bond that breaks, in Å", "methods_and_checks": ["Relaxed in PBE0-D3(BJ), in the DFT code. On 33 measured gas-phase bond lengths, PBE0-D3(BJ) is off by a mean of 0.009 Å (0.5%), and passes the marks that were set beforehand."], "members": [{"member": "Nb(OEt)5", "PBE0-D3(BJ)": 1.913}, {"member": "Ta(OEt)5", "PBE0-D3(BJ)": 1.917}, {"member": "Mo(OEt)5", "PBE0-D3(BJ)": 1.926}, {"member": "W(OEt)5", "PBE0-D3(BJ)": 1.938}]}]}